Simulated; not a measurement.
{"formula": "Cm2CF2", "space_group": "P-3m1", "property": "electric field gradients and quadrupole couplings", "method": {"name": "r²SCAN", "program": "dft", "known_error": "In our tests on 74 crystals, none a known magnet or with a U, 83 quadrupole couplings lay typically 10% from the measured ones, but small ones can be far off, and in four salts with nearly degenerate d orbitals Fe's Mössbauer splittings were mostly 1.6 to 3 times too large."}, "notes": ["The gradients are for atoms at rest. Vzz is the tensor's principal value of largest size.", "Spin–orbit coupling is left out, which can move the gradients at and beside Cm. In our tests it moved some heavy elements' by next to nothing, and Bi's in Bi₂Se₃ by over half.", "The gradients are those of the magnetic state, whose order, uneven filling of the orbitals or slight distortion can give a site a gradient or an asymmetry that the structure's symmetry forbids. Where it makes a site's atoms differ, the largest is given.", "The remaining notes are on the crystal's structure and ground state.", "Nearly all the compounds of Cm from which the hull is built are copies of like elements' compounds, so a missing competing phase is likelier than usual.", "The gap in r²SCAN is typically 20 to 30% too narrow, by our tests.", "With spin–orbit coupling a gap in r²SCAN is usually too narrow, so it needn't be nearer the real one than the gap without.", "r²SCAN can choose the wrong magnetic order, or give one to a crystal that really has none."], "values": {"sites": {"Cm": {"Vzz_1e21_V_per_m2": null}, "C": {"Vzz_1e21_V_per_m2": -0.161, "asymmetry": 0.09, "Vzz_axis": "along c"}, "F": {"Vzz_1e21_V_per_m2": 0.46, "asymmetry": 0.07}}}, "structure": {"cell": {"a": 3.788, "c": 6.557}, "sites": [["Cm", "2d", "1/3", "2/3", 0.2129], ["C", "1a", 0, 0, 0], ["F", "2d", "1/3", "2/3", 0.6116]], "relaxed_in": "r²SCAN", "starting_structure": "a guess, made by putting other elements into another crystal's structure, with its cell estimated from like compounds, by learned potentials and a fit to DFT's volumes"}, "ground_state": {"method": "r²SCAN", "program": "dft", "energy_above_hull_meV_per_atom": 0, "magnetic_order": "antiferromagnetic"}, "notes_on_the_results": {"notes": ["In 10²¹ V/m², Vzz comes out as +11.3 (asymmetry 0.15) at Cm. That isn't given as a value, since the f shell may be partly filled, and this calculation can't be relied on for which of its orbitals are filled.", "By Löwdin's projections, C's p orbital along the axis of Vzz holds 1.18 electrons, and the two across it 1.14 each on average. These counts move charge from anions to cations, so they compare only between sites with like neighbours, and to about 0.03 electron. In our tests an imbalance of under 0.2 electron followed the gradient poorly."]}, "run_times": {"this_property": ["r²SCAN single point with electric field gradients (10 atoms, 288 k-points, spin-polarised): 17 s on 16 vCPUs (Intel Xeon).", "r²SCAN single point (10 atoms, 288 k-points, spin-polarised): 32 s on 16 vCPUs (Intel Xeon).", "Together these used 13 vCPU-minutes."]}}